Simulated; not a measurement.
{"formula": "PbCuF4", "space_group": "I4/mcm", "property": "refractive index and optical absorption", "method": {"name": "r²SCAN by independent particles, moved to HSE06's gap, without excitons, local fields, phonons or spin–orbit coupling", "program": "dft", "known_error": "We have no test on magnets, and in our tests on 54 other crystals with direct gaps over 1.2 eV, it missed the refractive index measured below the gap by 3% on average."}, "notes": ["Spin–orbit coupling, which is left out, narrows the band gap by an estimated 0.05 eV, and may move the onsets by as much.", "The onsets share the error of HSE06's gap. In our tests on 44 magnetic insulators of 3d metals, HSE06 missed the measured gap, mostly an edge of absorption, by 0.7 eV on average, and was usually too wide.", "The remaining notes are on the crystal's structure and ground state.", "r²SCAN can choose the wrong magnetic order, or give one to a crystal that really has none."], "caution": "Some of these results are doubtful; see the notes after them.", "values": {"refractive_index_at_long_wavelengths": 1.68, "electronic_permittivity": 2.82, "refractive_index_at_589_nm": 1.7, "refractive_index_at_589_nm_by_polarisation": {"across c": 1.69, "along c": 1.72}, "birefringence_at_long_wavelengths": 0.024, "birefringence_at_589_nm": 0.027, "abbe_number": 39, "onset_of_direct_absorption_at_1_per_μm_eV": 4.26, "onset_above_band_gap_eV": 0.11, "onset_of_direct_absorption_at_10_per_μm_eV": 4.41, "direct_absorption_at_589_nm_per_μm": 0, "efficiency_of_an_ideal_solar_cell_0.5_μm_thick_by_direct_absorption_percent": 0.0}, "structure": {"cell": {"a": 5.721, "c": 10.778}, "sites": [["Pb", "4a", 0, 0, 0.25], ["Cu", "4d", 0, 0.5, 0], ["F", "16l", 0.1681, 0.6681, 0.1218]], "relaxed_in": "r²SCAN", "starting_structure": "a calculated one, made by putting other elements into a structure from the Materials Project or the Crystallography Open Database and relaxing it with the learned potential PET-OMat"}, "ground_state": {"method": "r²SCAN", "program": "dft", "energy_above_hull_meV_per_atom": 2, "magnetic_order": "antiferromagnetic"}, "notes_on_the_results": {"notes": ["Every transition is moved up by 2.19 eV, which makes the least direct gap 4.25 eV, as in HSE06. The band gap in HSE06 is 4.15 eV, and without phonons nothing is absorbed between the two.", "The transition across r²SCAN's least direct gap is weak: its Kane energy 2|p|²/m is 0.11 eV, as a mean over polarisations (0.17 across c and 0.00 along c). No transition at that point up to 3.0 eV higher has a mean Kane energy of 1 eV.", "Some polarisation reaches 1 per μm at 4.25 eV, and at 4.37 eV all of them do, a spread of 0.13 eV. By axis, it is first reached at 4.25 eV across c and 4.37 eV along c.", "Up to 11 eV, the mean ε₂, smoothed by 0.1 eV, has peaks of 0.85 at 4.5 eV, 0.47 at 6.1 eV, 1.0 at 7.0 eV and 3.6 at 8.3 eV.", "The shift exceeds the gap that it corrects, so the strength of the absorption near the edge is uncertain. Where that absorption is strong, the index is uncertain too, even at long wavelengths. In a magnet one shift for all transitions is crude, and those within an ion's own shell, which colour many such crystals, are missing. If p, d or f levels of Pb form a band edge, spin–orbit coupling mixes them, which can brighten a weak or forbidden transition, though not one that parity forbids, and can shrink the spread between polarisations.", "The order of its spins splits polarisations that the given structure makes alike, so the spread of the onsets is unsure, and the birefringence may owe something to that order.", "The remaining notes are on the crystal's structure and ground state.", "Without a U, the gap in r²SCAN of a compound with moments on an open d shell can be several times too narrow."]}, "run_times": {"this_property": ["HSE06 single point with band energies (24 atoms, 3×3×3 k-mesh, bands at 7 k-points, spin-polarised): 44 s on 16 vCPUs (AMD EPYC).", "r²SCAN single point with independent-particle optics (24 atoms, 128 k-points, 64-point k-mesh for the optics, 197 bands, k·p interpolation between the k-points, spin-polarised): 73 s on 16 vCPUs (AMD EPYC).", "r²SCAN single point with independent-particle optics (24 atoms, 128 k-points, 1 k-point for the optics, 35 empty bands, spin-polarised): 27 s on 16 vCPUs (AMD EPYC).", "Together these used 38 vCPU-minutes."]}}